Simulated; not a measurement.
{"formula": "GdCo9Si4", "space_group": "I4/mcm", "property": "plasma frequency and Fermi velocity", "method": {"name": "r²SCAN", "program": "The DFT code and BoltzTraP2 26.3.1", "known_error": "In our tests on 28 metals, its plasma frequencies missed the measured ones by 13% in the median and were mostly too high, most of all in the magnets Fe and FeSn, at 1.7 and 2.6 times the measured."}, "notes": ["BoltzTraP2 interpolated the bands from 2844 irreducible k-points. The sums over the Fermi surface are at 300 K, without spin–orbit coupling. The plasma frequency is Drude's, unscreened. All electrons are taken to have one mean free path λ, which isn't calculated. Correlations that make electrons heavier are left out.", "These are the figures of the magnetic order that is given, and can change much with that order.", "The remaining notes are on the crystal's structure and ground state.", "r²SCAN puts the magnetic metals Cr, Fe and Co too low in energy beside many of their compounds, so one that has been made can seem unstable, most of all where that element is among its competing phases.", "r²SCAN can give a metal moments that are too large, or that the real one lacks, and can choose the wrong order."], "caution": "The crystal's structure or ground state is in some doubt; see the notes after the results.", "structure": {"cell": {"a": 7.657, "c": 11.545}, "sites": [["Gd", "4a", 0, 0, 0.25], ["Co", "4d", 0, 0.5, 0], ["Co", "16k", 0.0682, 0.1961, 0], ["Co", "16l", 0.1291, 0.6291, 0.3196], ["Si", "16l", 0.1674, 0.6674, 0.1248]], "relaxed_in": "r²SCAN", "starting_structure": "a calculated one from the Materials Project"}, "values": {"plasma_frequency_eV": 2.31, "rms_fermi_velocity_1e5_m_per_s": 2.74, "resistivity_times_mean_free_path_1e-16_ohm_m2": 28.9, "lowest_plasma_frequency_eV": 2.23, "highest_plasma_frequency_eV": 2.48, "resistivity_times_mean_free_path_along_best_axis_1e-16_ohm_m2": 25.8, "resistivity_times_mean_free_path_along_worst_axis_1e-16_ohm_m2": 30.7, "spin_polarisation_of_current_percent": 96}, "ground_state": {"method": "r²SCAN", "program": "dft", "energy_above_hull_meV_per_atom": 5, "magnetic_order": "ferromagnetic", "kind_of_order_is_decided_in_this_method": false}, "notes_on_the_results": {"notes": ["The plasma frequency is 2.23 eV in the ab plane and 2.48 along c, with a root mean square of 2.31.", "The resistivity times λ is 30.7 × 10⁻¹⁶ Ω m² in the ab plane and 25.8 along c, with a harmonic mean of 28.9.", "The mean plasma frequency is 2.29 eV for the majority spin and 0.31 eV for the minority spin, which add in squares. In these sums the two spins have 0.26 and 0.07 states per eV and atom, with root-mean-square velocities of 3.04 and 0.80 × 10⁵ m/s. With one relaxation time, the current's spin polarisation is 96%, in favour of the majority spin.", "The remaining notes are on the crystal's structure and ground state.", "The magnetic order is undecided, since the lowest states are too close to rank with confidence."]}, "run_times": {"this_property": ["r²SCAN single point with band energies, 38 runs (28 atoms, 7×7×7 k-mesh, spin-polarised): from 71 s (bands at 30 k-points) to 5.6 min (bands at 177 k-points) on 16 vCPUs, summing to 84 min.", "BoltzTraP2, band interpolation and Boltzmann transport, 6 runs (28 atoms): from 9 s (26 bands, 30 irreducible k-points) to 95 s (27 bands, 2,844 irreducible k-points) on 4 vCPUs (Intel Xeon), summing to 2.5 min.", "Together these used 23 vCPU-hours."]}}